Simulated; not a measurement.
{"formula": "CaCo2SiAs", "space_group": "I4mm", "property": "orbital make-up of the electronic states", "method": {"name": "r²SCAN, with Löwdin's projections of the states", "program": "our DFT code", "known_error": "In our tests on 61 crystals, our DFT code and VASP agreed within 0.05 eV on a centre and 1 point on a share nine times in ten, but another choice of orbitals often changes a share by 10 to 60% of itself, and typically moves a centre by 0.1 eV, or by 0.3 for an early metal's d and 0.7 for a metal's p."}, "notes": ["Our DFT code projects the states on free atoms' orbitals, made orthogonal by Löwdin's method, and our own script averages over energy, so counts and shares are approximate.", "A shell's centre is the mean energy of the middle 80% of its filled states, over all its element's atoms, and its marks are the means around their 10% and 90% points. Its count includes its share of the bonds, so a formally empty shell has one too.", "Energies are from the Fermi level, and states are counted down to −12 eV, or −17 for Si 3p, As 4s and As 4p. A shell may have gaps between its marks, so its centre is a mean and needn't be a level. Weight in a distant band can pull a mark far out, and the centre too.", "Densities of states are of both spins, and are converged to about 5%, except beside narrow peaks and in dips. Those at the Fermi level are averaged over about 0.1 eV, so beside a steep edge they take in its tail.", "The rest of the states lies in shells that aren't named, such as most elements' outer s, or in no orbital, as between the atoms. Most metals' empty p shells aren't projected on, so their neighbours' counts and shares take in part of that weight.", "The empty d shell of Ca is projected on for the shares, and not for the counts.", "The d shell of Ca is wide enough to take in part of the neighbours' states, so its weight at the Fermi level can be too high.", "The remaining notes are on the crystal's structure and ground state.", "r²SCAN puts the magnetic metals Cr, Fe and Co too low in energy beside many of their compounds, so one that has been made can seem unstable, most of all where that element is among its competing phases.", "r²SCAN can give a metal moments that are too large, or that the real one lacks, and can choose the wrong order."], "caution": "The crystal's structure or ground state is in some doubt; see the notes after the results.", "structure": {"cell": {"a": 3.928, "c": 9.964}, "sites": [["Ca", "2a", 0, 0, 0], ["Co", "4b", 0, 0.5, 0.2463], ["Si", "2a", 0, 0, 0.6367], ["As", "2a", 0, 0, 0.3709]], "relaxed_in": "r²SCAN", "starting_structure": "a calculated one from the Open Quantum Materials Database"}, "values": {"filled_shells": {"Co 3d": {"electrons_per_atom": 8.0, "centre_eV": -2.01, "lower_mark_eV": -3.9, "upper_mark_eV": -0.7}, "Si 3p": {"electrons_per_atom": 3.2, "centre_eV": -3.63, "lower_mark_eV": -6.1, "upper_mark_eV": -1.5}, "As 4s": {"electrons_per_atom": 1.6, "centre_eV": -12.15, "lower_mark_eV": -12.9, "upper_mark_eV": -7.0}, "As 4p": {"electrons_per_atom": 4.0, "centre_eV": -4.37, "lower_mark_eV": -6.4, "upper_mark_eV": -1.8}}, "states_at_the_fermi_level_per_eV_per_atom": 0.48, "mean_states_per_eV_per_atom_in_ranges_from_the_fermi_level": {"−1.5 to 0 eV": 0.98, "−0.3 to 0 eV": 0.48, "0 to 0.3 eV": 0.46, "0 to 1.5 eV": 0.51}, "shares_at_the_fermi_level_percent": {"Co 3d": 59, "As 4p": 11, "Ca 3d": 11, "Si 3p": 8, "As 4s": 1, "the rest": 10}, "states_at_the_fermi_level_per_eV_per_atom_of_its_element": {"Ca 3d": 0.26, "Co 3d": 0.72, "Si 3p": 0.2, "As 4s": 0.019, "As 4p": 0.27}}, "ground_state": {"method": "r²SCAN", "program": "our DFT code", "energy_above_hull_meV_per_atom": 122, "magnetic_order": "antiferromagnetic"}, "notes_on_the_results": {"notes": ["Within 1.5 eV of the Fermi level the density of states, per eV and atom and averaged over about 0.1 eV, is highest (1.96) at −1.45 eV. It stays above half of that from −1.68 to −0.98 eV, which reaches beyond those 1.5 eV. Within 1.5 eV of the Fermi level it is lowest (0.29) at the upper end of that range.", "The remaining notes are on the crystal's structure and ground state.", "In its magnetic order, a distortion strains the crystal by up to 1.1%, which is averaged out in the structure that is given."]}, "run_times": {"this_property": ["Our DFT code, r²SCAN single point with density of states, 2 runs (10 atoms, 448 k-points, 2,352-point k-mesh for the density of states, spin-polarised): 1.9 to 3.8 min each on 16 vCPUs.", "Of these, the runs added for the analysis of the shells (methods run: r²SCAN) used 60 vCPU-minutes.", "Of these, the runs added for the analysis of the Fermi level (methods run: r²SCAN) used 31 vCPU-minutes.", "A calculation may also rest on runs that weren't added for it."]}}